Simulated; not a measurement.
{"property": "formation energy and charge levels of a defect in a 2D semiconductor or insulator", "host": "monolayer MoS₂ (2H) under 2% biaxial tension", "formula": "MoS2", "defect": "O on a site of S", "symbol": "O_S", "series": ["Atoms on a site of S, in monolayer MoS₂ under 2% biaxial tension, with what is put in changing", "O_S in monolayer MoS₂, with the biaxial strain changing"], "method": "Plane-wave PAW DFT in our DFT code, on a free-standing monolayer that repeats only in its plane, with no symmetry and no vibrations. r²SCAN+rVV10 made 55 rough relaxations in a cell of 48 sites at one k-point, from different sites, remade bonds, random moves and net spins, and from the lowest neutral shapes among 120 relaxations in the learned potential PET-MAD and in another. r²SCAN+rVV10 relaxed the lowest few at each charge in the main cell of 108 sites at Γ, and HSE06, which has no dispersion here, relaxed the lowest few of those, and each charge's shape at the next. r²SCAN+rVV10 also tried HSE06's lowest. rev-vdW-DF2 relaxed only r²SCAN+rVV10's lowest, or failing that HSE06's. Each of these three functionals has its own lattice, which is strained and held. Forces were brought under 0.025 eV/Å. The charges from −2 to +2 were tried. The screened hybrid is a single point on HSE06's structure. It is r²SCAN with a share of exact exchange that follows the sheet's calculated screening, from 6% at short range to 100% at long range. Spin–orbit coupling is only in the values that name it, which are single points with any moment along the normal. Each listed charge's lowest state in the main cell was tested by our DFT code's search for lower electronic states. A charged cell is corrected to a lone defect by our own form of the dielectric-slab correction (after Komsa and others, Phys. Rev. X 4, 031044), with r²SCAN+rVV10's static polarisabilities and the far atoms' potentials.", "lab_check_and_known_error": "This kind missed its lab check for levels, sites and ionisation energies, and passed it for the type of doping. The levels were measured by tunnelling in Mo and W dichalcogenides on substrates, while these sheets are free, and are themselves uncertain by 0.1 to 0.35 eV. With spin–orbit shifts added, HSE06's one-electron levels missed 21 measured depths by 0.30 eV on average (14% of the gap, against a mark of 10%), mostly by being shallower, and ordered 87% of clearly different pairs rightly. Its charge transition levels missed 12 by 0.29 eV (15%), the screened hybrid's by 0.27 (14%), and both ordered only 55% rightly. HSE06 had the measured type of doping in 24 of 26 cases, and the site, shape or spin in 10 of 14, some of them measured on thicker crystals, and two hosts' ionisation energies missed by 3% on average. Before doubtful measurements were set aside those were 25 of 29, 10 of 15 and, for three hosts, 6%. No formation energy was checked against a measurement. In r²SCAN+rVV10, and mostly in Mo and W dichalcogenides, a cell about twice as large moved formation energies and levels by 0.02 eV on average (under 1% of the mean energy or gap), though a shallow carrier's can move by 0.2. In that functional VASP repeated 49 formation energies to 0.02 eV on average (0.7% of their mean size), and 99 levels to under 0.01 eV (0.3% of the gap). In 59 cases from across this kind, a search with three times the starts found an HSE06 state that was over 0.1 eV lower (4% of a typical gap) at 10 of 195 charges, by up to 0.85 eV, though at none in a Mo or W dichalcogenide.", "definitions": "A defect counts as named while its guests stay near their sites and no other atom leaves its own by most of a bond. Other defects of the same atoms, such as swaps, weren't searched in full. Charge transition levels are thermodynamic, between the lowest shapes and spins found at each charge, and include the weakly screened energy of charging a sheet in vacuum. Of the band gaps, only the screened hybrid's and G₀W₀'s have that energy too, so a level just beyond another method's edge (a negative depth) can be inside a free sheet's gap. The screened hybrid's depths can be a few tenths of an eV too large, as its gap is mostly wider than G₀W₀'s and lacks spin–orbit coupling. A substrate or a dielectric would narrow the gap, and make donors and acceptors shallower. A carrier spreads over the cell if its mean weight on the outer half of the atoms is over 60% of that on all. A charge that is only such a carrier isn't counted, and a method that doesn't hold a charge has no value for its levels. A defect that is positive at mid-gap acts as a donor, and one that is negative as an acceptor, while a neutral one may still be a deep trap. There two charges are given where a level lies within 0.1 eV, and a neutral defect's spread carrier counts as given up. The screening length is 2π times the in-plane polarisability. One-electron levels are Kohn–Sham eigenvalues above that method's valence band, aligned by the far atoms with no charge correction. They're among the ten bands on either side of the last filled one, less those that spread over the cell. Without spin or spin–orbit coupling each holds two electrons. HSE06's solid reservoirs have r²SCAN+rVV10's cells, which are scaled to its own minimum unless they hold layers, chains or molecules. In a limit that is rich in one of the host's elements, the monolayer sets the other's, and no further compound is considered. A method in which the monolayer is unstable against its elements has no such limits. Heights count from the bent sheet, and nearest atoms are in Å from the defect's middle, with z along the normal. Moments are Hirshfeld's. A small v is a vacancy.", "notes": ["At the charge +2, r²SCAN+rVV10 didn't hold a further hole at the defect.", "At the charge +1, HSE06 didn't hold a further hole at the defect.", "At the charge -1, HSE06 didn't hold a further electron at the defect.", "At the charge -2, r²SCAN+rVV10 didn't hold a further electron at the defect."], "host_values": {"lattice_constants_Å": {"HSE06": [3.213], "r²SCAN+rVV10": [3.236], "rev-vdW-DF2": [3.233]}, "bonds_in_HSE06_Å": {"Mo–S": [2.4]}, "band_gap_eV": {"HSE06": 1.75, "screened hybrid": 2.24, "r²SCAN+rVV10": 1.29, "rev-vdW-DF2": 1.31, "r²SCAN+rVV10 with spin–orbit coupling": 1.29}, "valence_band_from_the_vacuum_eV": {"HSE06": -6.28, "screened hybrid": -6.51, "r²SCAN+rVV10": -6.02, "rev-vdW-DF2": -6.06, "r²SCAN+rVV10 with spin–orbit coupling": -6.01}, "static_screening_length_in_r²SCAN+rVV10_Å": 43.9, "formation_energy_eV_per_formula_unit": {"HSE06": -2.88, "r²SCAN+rVV10": -2.74, "rev-vdW-DF2": -2.64}}, "formation_energy_when_neutral_eV": {"from O₂ gas and α-S": {"HSE06": -0.75, "r²SCAN+rVV10": -1.07, "rev-vdW-DF2": -1.12}, "on the two limits": "They are lower bounds, since a guest's own compounds with the host's elements may form first, which can raise them by several eV.", "Mo-rich, with O from O₂ gas": {"HSE06": -2.19, "r²SCAN+rVV10": -2.44, "rev-vdW-DF2": -2.44}, "S-rich, with O from O₂ gas": {"HSE06": -0.75, "r²SCAN+rVV10": -1.07, "rev-vdW-DF2": -1.12}}, "charge_with_the_Fermi_level_at_mid_gap": {"HSE06": "0", "screened hybrid": "0", "r²SCAN+rVV10": "0", "rev-vdW-DF2": "0"}, "charges_stable_within_the_gap": {"HSE06": [0], "screened hybrid": [0]}, "charge_transition_levels": [], "agreement_of_the_methods": "HSE06, r²SCAN+rVV10 and rev-vdW-DF2 agree on the sign of the formation energy from the elements, and span 0.37 eV, or 33% of the largest. HSE06, screened hybrid, r²SCAN+rVV10 and rev-vdW-DF2 agree on its charge at mid-gap.", "states": [{"charge": 0, "method": "HSE06", "net_spin_μB": 0, "structure": "One O lies 0.51 Å inwards from a site of S, with 3 Mo at 2.06 Å.", "Bader_charges_e": ["O -1.08"], "one_electron_levels_in_the_gap_eV": {"HSE06": [], "r²SCAN+rVV10 with spin–orbit coupling": []}, "nearest_atoms": ["O 0.00 0.00 0.97", "Mo 1.53 0.88 -0.08", "Mo 0.00 -1.77 -0.08", "Mo -1.53 0.88 -0.08", "S 0.00 0.00 -1.71", "S 1.57 -2.72 1.49", "S 3.14 0.00 1.49", "S 1.57 2.72 1.49", "S -1.57 -2.72 1.49", "S -1.58 2.72 1.49", "S -3.14 0.00 1.49"]}], "run_times": ["r²SCAN+rVV10 single point in our DFT code (48 atoms): 21 s on 4 vCPUs (Intel Xeon).", "r²SCAN+rVV10 rough relaxations of the search, up to eight in turn, in our DFT code, 14 runs (48 atoms): 26 to 1,066 s each on 4 vCPUs (AMD EPYC, Intel Xeon).", "relaxations with a learned potential, and not DFT (48 atoms): 8 s on one shared H100.", "relaxations with the learned potential PET-MAD, and not DFT (48 atoms): 69 s on 16 vCPUs (Intel Xeon).", "r²SCAN+rVV10 single point in our DFT code, 3 runs (108 atoms): 31 to 111 s each on 16 vCPUs (AMD EPYC, Intel Xeon).", "r²SCAN+rVV10 relaxation in our DFT code, 7 runs (108 atoms): 39 to 476 s each on 16 vCPUs (AMD EPYC, Intel Xeon).", "HSE06 single point in our DFT code (108 atoms): 224 s on 16 vCPUs (Intel Xeon).", "HSE06 relaxation in our DFT code (108 atoms): 196 s on 16 vCPUs (AMD EPYC).", "HSE06 relaxation in our DFT code, 2 runs (108 atoms): 19 to 41 s each on one H100.", "HSE06 search for a lower electronic state in our DFT code (108 atoms): 3,268 s on 16 vCPUs (AMD EPYC 9755).", "r²SCAN+rVV10 search for a lower electronic state in our DFT code (108 atoms): 978 s on 16 vCPUs (Intel Xeon).", "screened hybrid single point in our DFT code (108 atoms): 23 s on one H100.", "screened hybrid single point with a search for a lower electronic state in our DFT code (108 atoms): 38 s on one H100.", "rev-vdW-DF2 single point in our DFT code (108 atoms): 35 s on 16 vCPUs (AMD EPYC).", "rev-vdW-DF2 relaxation with a search for a lower electronic state in our DFT code (108 atoms): 112 s on 16 vCPUs (Intel Xeon).", "r²SCAN+rVV10 spin–orbit single point in our DFT code (108 atoms): 21 s on one H100.", "r²SCAN+rVV10 spin–orbit single point with a search for a lower electronic state in our DFT code (108 atoms): 20 s on one H100."]}